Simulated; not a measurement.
{"formula": "YAg4Al2", "space_group": "I4/mmm", "property": "optical response and colour of a metal", "method": {"name": "r²SCAN", "program": "dft", "known_error": "In our tests on 21 metals, its reflectance near 633 nm missed the measured one by 4 percentage points in the median, but by 19 to 28 in copper, TiN and AuAl₂, and in an earlier test by 38 in VN."}, "notes": ["The spectrum is that of independent particles, without local fields or spin–orbit coupling. The free electrons' damping isn't calculated, but taken as 0.1 eV. The transitions between bands are smeared by 0.1 eV, and their lifetimes, which would smooth peaks and dips, are left out.", "A reflectance is a flat surface's at normal incidence, and the colour is that of its mirror reflection in daylight. They and ε are means over polarisations. The film is free-standing and has that mean ε, and the sunlight is AM1.5G. The sphere is far smaller than the wavelength, and a value for a range is a mean over photon energy. The dip is the lowest clear local minimum from 390 to 750 nm, and its place is only rough.", "r²SCAN puts the filled d bands of Ag too high, so any transitions from them begin too low, in a true metal by some tenths of an eV.", "The lowest plasmon is taken as the first energy at which ε₁ rises through zero with an ε₂ under 2, or under 5 if that zero is sharp. The strongest peak of energy loss can lie far higher. Over 8 eV ε₁ often grazes zero, so the plasmon can be many eV wide, and another zero could have counted. Its energy hasn't been tested against measurement."], "structure": {"cell": {"a": 6.905, "c": 5.363}, "sites": [["Y", "2a", 0, 0, 0], ["Ag", "8h", 0.3023, 0.3023, 0], ["Al", "4d", 0, 0.5, 0.25]], "relaxed_in": "r²SCAN", "starting_structure": "a calculated one from the Alexandria database"}, "values": {"unscreened_plasma_energy_of_free_electrons_eV": 4.96, "least_unscreened_plasma_energy_over_polarisations_eV": 4.71, "polarisation_of_plasmon_and_onset": "none, as they are those of the mean ε", "lowest_plasmon_eV": 11.31, "interband_onset_eV": null, "reflectance_percent": {"450 nm": 58, "550 nm": 54, "633 nm": 54, "650 nm": 55}, "permittivity_at_633_nm": {"ε1": -1.3, "ε2": 17}, "dip_in_reflectance": {"wavelength_nm": 600, "reflectance_percent": 50}, "interband_ε2": {"0.5 eV": 65, "0.75 eV": 46, "1 eV": 32, "1.25 eV": 26, "1.5 eV": 20, "2 eV": 16, "3 eV": 15, "5 eV": 4.3}, "plasmonic_quality_−ε1/ε2_at_633_nm": 0.08, "colour_CIELAB": {"L*": 79, "a*": -2, "b*": -4, "C*": 5}, "sunlight_absorbed_by_an_opaque_piece_percent": 37, "daylight_through_a_10_nm_film_percent": 21, "width_of_hyperbolic_range_eV": 0.0, "absorption_of_a_small_sphere_in_water_um2_per_um3": {"400 to 700 nm": 14, "700 to 1350 nm": 5.7}, "mean_interband_ε2_from_800_to_2500_nm": 35}, "ground_state": {"method": "r²SCAN", "program": "dft", "energy_above_hull_meV_per_atom": 38, "magnetic_order": "none"}, "notes_on_the_results": {"notes": ["The free electrons' plasma energy is 4.96 eV (5.1 across c and 4.7 along c). The mean ε₁ first rises through zero at 2.01 eV, but with an ε₂ of 17 that is too damped to count as a plasmon. The lowest zero that is sharp, or has little loss, is the plasmon at 11.31 eV.", "Up to 8 eV, the mean ε₂ of the transitions between bands has a local peak of 23 at 2.3 eV. It is already over 1 at 0.3 eV, the lowest energy that is looked at, so no onset is given. A clear window, in which it stays under 1 just above the plasmon, is looked for only where the plasmon lies under 5 eV.", "At 633 nm, by axis, ε is 0.28 + 20i across c and −4.5 + 12i along c.", "Between 0.5 and 5 eV, a small sphere of it in water absorbs with its most prominent peak at 2.01 eV, where its cross-section for each volume is 13 μm² per μm³ and ε is −3.2 + 11i for the polarisation that absorbs most. By 5 eV that cross-section has risen further, to 124. The sphere's plasmon needs ε₁ near −3.5 and a small ε₂.", "From 1.94 eV to 2.15 eV, ε₁ is negative for one polarisation and positive for another, and that is the widest of several such stretches. But to count as hyperbolic it has to be larger in size than ε₂ in both, and no such range is 0.05 eV wide. Within that stretch it comes nearest at 2.07 eV, where ε is 3.0 + 20i across c and −1.8 + 11i along c."]}, "run_times": {"this_property": ["r²SCAN single point with independent-particle optics (7 atoms, 8×8×8 k-mesh, 91 bands, k·p interpolation between the k-points): 57 s on 4 vCPUs (AMD EPYC)."]}}